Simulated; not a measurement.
{"material": "amorphous SiO₂/largely crystalline HfO₂ with an oxide layer of Pr, at 10.9×10¹⁴ cations/cm²", "family": "thinner and thicker dipole layers between amorphous silica and largely crystalline hafnia", "design": {"dopant": "Pr", "codopant": null, "share": 50, "cations": 12}, "added_cations_1e14_per_cm2": {"Pr": 10.88}, "method": "Learned potentials made this structure. NEP89 quenched the two films, and PET-MAD relaxed them, and then, with every mass set to 25 u, melted the middle of the stack at 5000 K, held it at 3200 K for 4.5 ps, cooled it to 1400 K in 9 ps and then to 100 K, and relaxed it. r²SCAN in our DFT code at 500 eV (PAW, Γ point, dipole correction) then relaxed it for up to 12 steps, towards 0.12 eV/Å. Atoms tagged 0 stayed where the potentials put them, and those tagged 2 moved as one body. The undoped stacks' and crystalline oxides' values were calculated beforehand in our DFT code, with the same PAW files. A threshold shift is the vacuum step of a blank, which is the same stack with a layer of HfO₂, less this stack's. The learned potential is poor for open 4f shells, so it melted La in place of Pr, and only the DFT relaxation tells the two apart. There Pr is trivalent, with its 4f electrons held in the core, so their levels are left out of the gap. The blank's layer has as many cations as this one. What HSE06 adds to the blank is taken from a blank with eight. No cell was tested for whether bonds still join the silica to the hafnia.", "check_against_measurements": "At this dose the method failed its check. With La, Al and Y, mean shifts from the blank were 0.37 V off, where predicting no shift gives 0.29, though the three came out in the measured order. From the stack with no layer, which wasn't the check's zero, they were 0.20 V off. The measured values were interpolated or scaled from other doses, and the other elements and quantities are unchecked at this one. No measured shift was compared for Pr.", "limits": "There is no silicon channel, gate metal or fixed charge, and the layer was put at the interface by hand. The potentials have no explicit long-range electrostatics. PET-MAD's energies favour large dipoles more than r²SCAN's do, so it probably exaggerates differences between layers. The slab's free faces can set its gap. The melt's height is fixed by an assumed volume for each oxide, which the added thickness mostly repeats.", "note": "This is one small glass. Its step scatters from glass to glass by 0.6 to 1.2 V, depending on the layer, so only the mean of many is a prediction. A state's shares are as our DFT code divides it among the atoms, and another division would give other shares.", "caution": "Some of these results are doubtful; see the notes after them.", "zero_of_the_shifts": "The blank only adds HfO₂ to HfO₂, which should shift nothing, yet its vacuum step lies 0.41 ± 0.05 V from that of the stack with no layer, for an unknown cause. So the zero of these shifts is unsure by about that much, and those from the blank were mostly more negative than the measured ones.", "threshold_shift_of_all_cells_V": {"mean": -0.858, "standard_error": 0.08, "cells": 127, "mean_from_the_stack_with_no_layer": -0.445}, "r2SCAN": {"vacuum_step_hafnia_less_silica_eV": -0.963, "slab_gap_eV": 4.398, "highest_filled_state_shares": {"O": 0.95, "Si": 0.0, "Hf": 0.03, "Pr": 0.02}, "lowest_empty_state_shares": {"O": 0.39, "Si": 0.0, "Hf": 0.6, "Pr": 0.01}, "threshold_shift_V": -0.179, "largest_force_left_eV_per_angstrom": 0.699, "dopants": {"Pr": {"effective_coordination_number": 6.11, "oxygen_bond_angstrom": 2.454, "share_of_its_oxygens_on_Si": 0.55, "share_of_its_oxygens_on_Hf": 0.48}}, "Si_O_Si_bridges": 38, "oxygens_on_one_Si": 20, "O_O_bonds": 0}, "structure_from_the_learned_potentials": {"cell_angstrom": [10.5, 10.5, 31.0], "elements": "O O O O O O Si O Si Si Si O O O O O Si Si Si O O O O O O Si Si Si O O O Si O O O O Si O O O O Si O O O O Si Si O O Si Si O O Si O O O O O Si Si Si Si O O O Si O O O Si O O Hf O O Hf O Hf O O O Hf O Hf O O O O Hf O Hf Hf Hf Hf O O O O O O Hf O O O Hf O Hf O O O O Hf O O Hf Hf O O O Hf O O Hf O Hf O O O Hf Hf O O O Hf Hf O O O O Hf O O O Pr Pr O O O Pr O O O Pr O Pr O O Pr Pr O Pr Pr O Pr O O Pr O Pr O O O", "tags": "101110011011010001010010011000100001011110010000100011110011111001010101211122122221221112212111211211222111121122221212211221122111221221112221111111111111111111111111111111", "positions_angstrom": [[8.081, 2.553, 10.136], [5.072, 6.774, 6.631], [5.535, 5.721, 10.374], [7.386, 7.709, 10.916], [9.606, 9.451, 12.547], [7.881, 7.636, 6.293], [1.552, 8.604, 6.636], [6.411, 6.371, 12.923], [3.952, 5.497, 10.004], [4.148, 9.952, 6.468], [4.863, 10.328, 11.365], [3.279, 6.818, 10.736], [2.979, 3.093, 6.538], [6.047, 0.815, 11.961], [3.766, 5.393, 8.36], [9.77, 1.144, 8.725], [4.413, 2.364, 6.769], [4.467, 8.217, 16.214], [8.202, 1.289, 9.129], [3.251, 4.192, 10.617], [1.189, 4.68, 8.12], [5.832, 3.13, 6.461], [1.409, 5.85, 12.474], [2.469, 7.542, 7.5], [9.342, 5.638, 5.572], [1.778, 6.951, 11.344], [6.729, 6.215, 11.339], [9.357, 4.074, 6.019], [6.7, 7.83, 8.485], [0.802, 9.751, 7.499], [0.846, 6.734, 10.036], [0.252, 5.694, 8.981], [4.373, 0.968, 5.921], [9.897, 6.681, 7.98], [2.63, 5.498, 6.038], [5.474, 9.338, 10.246], [3.447, 0.871, 8.922], [9.722, 3.42, 12.123], [0.539, 9.946, 10.161], [6.688, 2.99, 13.493], [4.434, 1.595, 13.816], [7.42, 2.819, 6.741], [1.883, 1.278, 8.739], [4.571, 9.839, 15.976], [0.444, 3.66, 5.931], [4.423, 2.023, 8.358], [1.805, 4.212, 6.663], [0.62, 0.262, 8.739], [5.29, 1.346, 18.026], [3.784, 10.035, 8.061], [9.432, 7.019, 6.44], [6.34, 7.835, 6.907], [1.477, 8.413, 12.078], [9.912, 4.576, 9.817], [6.909, 8.828, 9.766], [7.848, 5.016, 11.307], [8.34, 2.939, 5.333], [7.462, 1.465, 7.674], [0.614, 5.546, 16.131], [3.733, 0.686, 10.518], [3.555, 2.691, 14.668], [6.073, 1.516, 13.459], [10.196, 4.483, 16.924], [3.541, 6.37, 7.086], [8.438, 3.956, 7.417], [3.308, 7.622, 15.204], [2.795, 9.296, 5.763], [8.875, 3.838, 10.814], [5.598, 9.187, 6.343], [7.778, 10.228, 9.61], [0.24, 7.899, 5.896], [0.501, 9.807, 11.799], [7.747, 3.043, 23.649], [3.665, 8.299, 22.055], [2.375, 6.72, 21.586], [5.859, 3.167, 20.087], [7.746, 10.044, 23.649], [3.908, 1.289, 24.146], [1.202, 9.717, 19.84], [1.243, 6.538, 25.241], [7.79, 1.291, 25.606], [10.275, 6.54, 23.847], [10.274, 3.04, 23.849], [7.454, 3.092, 21.477], [2.538, 4.789, 25.617], [1.243, 3.038, 25.242], [0.796, 6.312, 20.356], [3.942, 9.952, 19.95], [8.802, 1.387, 21.984], [7.79, 4.791, 25.604], [6.498, 3.038, 25.236], [6.192, 6.416, 19.598], [9.16, 4.789, 24.134], [2.255, 2.812, 21.606], [4.829, 4.994, 20.19], [7.726, 10.043, 21.566], [0.097, 1.289, 25.662], [0.542, 3.874, 18.206], [9.626, 3.387, 15.853], [5.351, 1.288, 25.667], [3.134, 2.486, 19.792], [8.761, 6.702, 19.942], [1.244, 10.038, 25.242], [0.096, 4.79, 25.663], [2.497, 6.542, 23.66], [6.29, 4.939, 21.741], [9.879, 4.859, 19.898], [8.849, 4.822, 21.836], [4.832, 1.325, 20.002], [10.273, 10.038, 23.85], [1.14, 8.342, 21.868], [1.201, 1.11, 21.644], [5.021, 10.039, 23.854], [6.497, 6.538, 25.235], [2.538, 1.292, 25.618], [5.35, 8.288, 25.667], [5.045, 8.222, 19.564], [9.16, 1.289, 24.134], [8.517, 3.217, 19.763], [2.495, 3.043, 23.658], [7.748, 6.542, 23.649], [7.448, 6.61, 21.469], [3.654, 6.718, 20.039], [2.538, 8.291, 25.616], [3.91, 8.288, 24.144], [8.885, 8.226, 22.034], [10.239, 8.226, 20.329], [5.35, 4.788, 25.667], [7.79, 8.29, 25.603], [3.754, 1.258, 21.984], [2.435, 9.967, 21.513], [6.479, 0.012, 16.746], [0.096, 8.287, 25.664], [5.021, 3.038, 23.854], [10.276, 8.097, 18.224], [6.497, 10.037, 25.236], [9.161, 8.288, 24.133], [0.635, 3.57, 20.819], [4.474, 4.466, 18.297], [6.418, 8.466, 21.164], [5.022, 6.538, 23.852], [3.908, 4.788, 24.145], [2.495, 10.045, 23.66], [3.368, 4.747, 21.806], [6.856, 4.875, 15.758], [7.699, 8.639, 13.716], [1.678, 3.351, 11.9], [7.828, 1.452, 17.076], [6.444, 1.028, 21.158], [8.974, 6.892, 14.408], [1.689, 9.209, 17.664], [0.618, 0.873, 17.62], [3.065, 3.867, 13.68], [3.962, 8.014, 17.749], [0.766, 7.138, 14.511], [4.314, 9.473, 12.582], [2.77, 3.104, 17.597], [4.424, 3.412, 15.822], [1.272, 0.563, 12.494], [10.237, 1.364, 19.805], [2.833, 10.12, 14.135], [8.118, 9.384, 16.07], [8.119, 7.459, 17.506], [8.345, 4.531, 14.04], [6.742, 0.482, 14.53], [4.974, 5.536, 14.693], [0.887, 9.376, 15.411], [8.966, 5.143, 17.813], [6.742, 3.468, 17.646], [5.866, 7.498, 15.818], [9.807, 0.863, 15.848], [6.41, 9.1, 18.259], [2.365, 1.835, 15.352], [8.959, 9.875, 20.028]]}, "structure_after_r2SCAN": {"cell_angstrom": [10.5, 10.5, 31.0], "elements": "O O O O O O Si O Si Si Si O O O O O Si Si Si O O O O O O Si Si Si O O O Si O O O O Si O O O O Si O O O O Si Si O O Si Si O O Si O O O O O Si Si Si Si O O O Si O O O Si O O Hf O O Hf O Hf O O O Hf O Hf O O O O Hf O Hf Hf Hf Hf O O O O O O Hf O O O Hf O Hf O O O O Hf O O Hf Hf O O O Hf O O Hf O Hf O O O Hf Hf O O O Hf Hf O O O O Hf O O O Pr Pr O O O Pr O O O Pr O Pr O O Pr Pr O Pr Pr O Pr O O Pr O Pr O O O", "tags": "101110011011010001010010011000100001011110010000100011110011111001010101211122122221221112212111211211222111121122221212211221122111221221112221111111111111111111111111111111", "positions_angstrom": [[8.091, 2.557, 10.127], [5.072, 6.774, 6.631], [5.424, 5.684, 10.382], [7.282, 7.734, 10.921], [9.483, 9.542, 12.428], [7.881, 7.636, 6.293], [1.552, 8.604, 6.636], [6.398, 6.338, 12.878], [3.827, 5.486, 10.017], [4.148, 9.952, 6.468], [4.986, 10.328, 11.201], [3.209, 6.845, 10.749], [2.979, 3.093, 6.538], [6.257, 0.795, 11.604], [3.766, 5.393, 8.36], [9.77, 1.144, 8.725], [4.413, 2.364, 6.769], [4.442, 8.503, 15.716], [8.202, 1.289, 9.129], [3.014, 4.23, 10.558], [1.189, 4.68, 8.12], [5.832, 3.13, 6.461], [1.327, 5.973, 12.549], [2.469, 7.542, 7.5], [9.342, 5.638, 5.572], [1.715, 7.014, 11.364], [6.642, 6.203, 11.28], [9.357, 4.074, 6.019], [6.7, 7.83, 8.485], [0.802, 9.751, 7.499], [0.777, 6.74, 10.072], [0.252, 5.694, 8.981], [4.373, 0.968, 5.921], [9.897, 6.681, 7.98], [2.63, 5.498, 6.038], [5.45, 9.376, 9.999], [3.447, 0.871, 8.922], [9.714, 3.551, 12.096], [0.505, 9.876, 10.094], [6.935, 2.934, 13.237], [4.608, 1.67, 13.29], [7.42, 2.819, 6.741], [1.883, 1.278, 8.739], [4.378, 10.122, 15.583], [0.444, 3.66, 5.931], [4.423, 2.023, 8.358], [1.805, 4.212, 6.663], [0.62, 0.262, 8.739], [5.363, 1.434, 17.459], [3.784, 10.035, 8.061], [9.432, 7.019, 6.44], [6.34, 7.835, 6.907], [1.432, 8.512, 12.063], [9.867, 4.574, 9.737], [6.923, 8.842, 9.716], [7.807, 5.057, 11.192], [8.34, 2.939, 5.333], [7.462, 1.465, 7.674], [1.165, 5.155, 15.727], [3.738, 0.666, 10.521], [3.891, 2.89, 14.092], [6.255, 1.521, 13.08], [10.372, 4.411, 16.394], [3.541, 6.37, 7.086], [8.438, 3.956, 7.417], [3.347, 7.766, 14.735], [2.795, 9.296, 5.763], [8.863, 3.866, 10.764], [5.598, 9.187, 6.343], [7.832, 10.204, 9.578], [0.24, 7.899, 5.896], [0.386, 9.861, 11.721], [7.698, 3.196, 22.942], [3.636, 8.466, 21.322], [2.309, 6.863, 20.897], [5.753, 3.314, 19.427], [7.697, 10.198, 22.942], [3.859, 1.443, 23.439], [1.067, 9.985, 19.215], [1.194, 6.692, 24.534], [7.741, 1.445, 24.899], [10.226, 6.694, 23.14], [10.225, 3.194, 23.142], [7.373, 3.23, 20.794], [2.488, 4.942, 24.91], [1.194, 3.192, 24.535], [0.743, 6.432, 19.689], [3.793, 10.121, 19.217], [8.757, 1.539, 21.27], [7.741, 4.944, 24.897], [6.448, 3.191, 24.529], [6.128, 6.577, 18.976], [9.111, 4.943, 23.427], [2.199, 2.984, 20.914], [4.756, 5.159, 19.5], [7.722, 10.194, 20.843], [0.048, 1.442, 24.955], [0.446, 3.694, 17.756], [9.686, 3.451, 15.271], [5.302, 1.441, 24.96], [3.06, 2.654, 19.085], [8.702, 6.861, 19.206], [1.194, 10.191, 24.535], [0.047, 4.944, 24.956], [2.448, 6.696, 22.953], [6.242, 5.074, 21.06], [9.85, 5.006, 19.266], [8.794, 5.002, 21.154], [4.746, 1.467, 19.374], [10.224, 10.192, 23.144], [1.098, 8.486, 21.126], [1.147, 1.293, 20.99], [4.972, 10.192, 23.147], [6.448, 6.691, 24.528], [2.488, 1.446, 24.911], [5.301, 8.441, 24.96], [4.992, 8.381, 19.051], [9.111, 1.443, 23.427], [8.401, 3.404, 19.076], [2.446, 3.197, 22.952], [7.699, 6.696, 22.942], [7.418, 6.756, 20.773], [3.581, 6.859, 19.376], [2.489, 8.445, 24.909], [3.86, 8.442, 23.437], [8.866, 8.382, 21.317], [10.212, 8.389, 19.543], [5.301, 4.942, 24.96], [7.74, 8.444, 24.896], [3.704, 1.413, 21.295], [2.34, 10.138, 20.833], [6.562, 0.095, 16.308], [0.047, 8.441, 24.957], [4.972, 3.192, 23.147], [10.487, 8.18, 17.49], [6.448, 10.191, 24.529], [9.112, 8.442, 23.426], [0.539, 3.733, 20.271], [4.382, 4.692, 17.591], [6.382, 8.615, 20.585], [4.972, 6.691, 23.145], [3.859, 4.942, 23.438], [2.446, 10.198, 22.953], [3.323, 4.894, 21.127], [6.871, 5.234, 15.637], [7.553, 8.672, 13.443], [1.623, 3.514, 12.148], [7.937, 1.505, 16.611], [6.392, 1.17, 20.477], [8.988, 6.992, 14.456], [1.891, 9.551, 17.176], [0.828, 1.137, 16.93], [3.676, 4.24, 13.229], [3.977, 8.118, 17.21], [0.782, 7.264, 14.552], [4.631, 9.442, 12.465], [2.666, 3.26, 16.882], [4.683, 3.335, 15.407], [1.081, 0.696, 12.332], [10.212, 1.57, 19.103], [2.865, 10.319, 13.646], [8.258, 9.495, 15.641], [8.066, 7.423, 16.832], [8.274, 4.743, 13.8], [6.779, 0.429, 14.159], [4.869, 5.742, 14.677], [1.035, 9.559, 14.963], [9.28, 5.365, 17.144], [6.692, 3.451, 17.161], [5.92, 7.96, 15.3], [9.828, 0.835, 15.234], [6.392, 9.214, 17.776], [2.387, 2.282, 14.399], [8.91, 10.029, 19.273]]}, "notes_on_the_results": {"known_limit": "Where our DFT code holds a lanthanide's 4f shell in the core, it uses pslibrary's PAW files with an added f projector. That projector was set by agreement with VASP, so a repeat in VASP isn't wholly independent. "}, "run_times": ["melt and quench of 2 cells with the learned potential PET-MAD, 64 runs (174 atoms): 2,315 to 6,805 s each on 4 vCPUs (AMD EPYC, Intel Xeon).", "r²SCAN relaxation in our DFT code, 128 runs (174 atoms): 188 to 1,014 s each on 16 vCPUs (AMD EPYC, Intel Xeon).", "HSE06 single point in our DFT code, 4 runs (174 atoms): 614 to 946 s each on 16 vCPUs (AMD EPYC, Intel Xeon)."]}